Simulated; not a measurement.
{"material": "monolayer α-In₂Se₃ (octahedral In down) on ZrSiSe", "family": "contacts to monolayer semiconductors", "design": {"channel": "octa-down-In2Se3", "contact": "ZrSiSe", "face": null}, "system": "monolayer α-In₂Se₃ (octahedral In down) on ZrSiSe", "channel": "α-In₂Se₃ (octahedral In down)", "contact": "ZrSiSe", "contact_structure": "ZrSiS type", "contact_face": "(001)", "method": "One unstrained sheet on a slab of the contact, relaxed in r²SCAN+rVV10 by our DFT code, with 0.1 eV of Gaussian smearing, from a structure that the learned potential PET-MAD had chosen and relaxed. The free sheet's HSE06 band edges, with spin–orbit shifts from r²SCAN in VASP, are placed by the electrostatic potential at the sheet's innermost atoms. The values are the cells' weighted mean.", "check_against_measurements": {"summary": "Against published spectra of 18 monolayers on clean conductors (such as those of Bruix et al.), hole barriers were 0.20 eV off (root mean square, and 0.64 at worst), and the change from one channel to another 0.13 eV off, while three monolayer transistors' electron barriers (Xing et al. and Liu et al.) were 0.16 to 0.63 eV under the calculated ones. The change from one contact to another is much less sure: in those spectra it was 0.23 eV off, no better than predicting no change (0.20), and in devices, mostly of thicker flakes that were calculated as one sheet, it was 0.34 eV off against 0.42, a gain that rests on one laboratory's series, with only 5 of 14 large calculated changes measured at half their size or more. One more measured contact gave no result, as its relaxation didn't settle. A later comparison, with one spectrum each of MoSSe, WSSe, PtTe₂, phosphorene, arsenene and PbI₂ (such as that of Sakano et al.), was worse: their hole barriers were 0.38 eV off (0.73 for phosphorene), and a change of channel 0.41 eV, against 0.73 for predicting none. Beyond those, only the dichalcogenides of Mo and W, PtSe₂, InSe and GaSe were compared. The other properties, the metallic compounds and most of the other contacts weren't.", "properties": {"electron barrier": {"bar": "missed, with an error of 0.23 eV in a change of contact in spectra, against 0.20 for predicting no change, though it met the bar in devices and, over all the spectra, for a change of channel", "least_change_taken_as_resolved": "0.45 eV"}, "hole barrier": {"bar": "missed, with an error of 0.23 eV in a change of contact in spectra, against 0.20 for predicting no change, though it met the bar in devices and, over all the spectra, for a change of channel", "least_change_taken_as_resolved": "0.45 eV"}}, "failed": {"a barrier's change between two contacts, against spectra": "an error in a change of 0.23 eV, against a bar of 0.40 and 0.20 for predicting no change, though it beat that against devices"}}, "limits": "This is an ideal, clean and static contact to an undoped sheet, unlike a metal that is evaporated straight onto one. The free sheet's edges are moved rigidly, which leaves out the contact's screening of the gap and the mixing of their states. Barriers read from transistors can be far lower. Only pure Fe, Co and Ni have spin, and no charge density wave is looked for, though a contact's free top layer can relax into one. The sheet can shift one thin slab's work function by up to about 0.3 eV.", "notes": ["its edges are moved with the potential at its middle, so once carriers enter a band that lies on one side, the barriers can be off by about 0.3 eV"], "definitions": "The electron barrier is the sheet's conduction edge less the Fermi level, and the hole barrier the Fermi level less its valence edge. The spacing is between the two facing planes of atoms. The work of separation parts the two without letting either relax.", "free_sheet": {"structure": "α", "lattice_A": [4.028, 4.028], "ionisation_energy_eV": 6.893, "electron_affinity_eV": 5.355}, "values": {"electron_barrier_eV": -0.123, "hole_barrier_eV": 1.66, "work_function_of_slab_underside_eV": 4.87, "vacuum_level_change_on_adding_sheet_eV": -0.908, "rigid_work_of_separation_J_per_m2": 0.305, "spacing_between_outer_planes_A": 3.186}, "cells": [{"contact_thickness": "2 layers", "contact_strains": [-0.0246, -0.0346], "area_A2": 98.35, "weight": 1, "values": {"electron_barrier_eV": -0.123, "hole_barrier_eV": 1.66, "work_function_of_slab_underside_eV": 4.87, "vacuum_level_change_on_adding_sheet_eV": -0.908, "rigid_work_of_separation_J_per_m2": 0.305, "spacing_between_outer_planes_A": 3.186}, "largest_force_eV_per_A": 0.014, "structure_from_learned_potential": {"cell_A": [[0.0, 6.976, 0.0], [-14.097, -3.488, 0.0], [0.0, 0.0, 39.885]], "symbols": ["Se", "In", "Se", "In", "Se", "Se", "In", "Se", "In", "Se", "Se", "In", "Se", "In", "Se", "Se", "In", "Se", "In", "Se", "Se", "In", "Se", "In", "Se", "Se", "In", "Se", "In", "Se", "Se", "In", "Se", "In", "Se", "Se", "Se", "Se", "Se", "Se", "Se", "Se", "Se", "Zr", "Zr", "Zr", "Zr", "Zr", "Zr", "Zr", "Zr", "Si", "Si", "Si", "Si", "Si", "Si", "Si", "Si", "Si", "Si", "Si", "Si", "Si", "Si", "Si", "Si", "Zr", "Zr", "Zr", "Zr", "Zr", "Zr", "Zr", "Zr", "Se", "Se", "Se", "Se", "Se", "Se", "Se", "Se", "Se", "Se", "Se", "Se", "Se", "Se", "Se", "Se", "Zr", "Zr", "Zr", "Zr", "Zr", "Zr", "Zr", "Zr", "Si", "Si", "Si", "Si", "Si", "Si", "Si", "Si", "Si", "Si", "Si", "Si", "Si", "Si", "Si", "Si", "Zr", "Zr", "Zr", "Zr", "Zr", "Zr", "Zr", "Zr", "Se", "Se", "Se", "Se", "Se", "Se", "Se", "Se"], "positions_A": [[-24.932, 1.763, 32.878], [-24.932, 4.093, 31.647], [-24.932, 4.066, 29.131], [-22.922, 2.885, 27.479], [-24.941, 1.723, 26.168], [-20.904, 1.763, 32.878], [-20.906, 4.093, 31.647], [-20.907, 4.066, 29.131], [-18.887, 2.884, 27.474], [-20.901, 1.723, 26.17], [-22.918, 5.254, 32.884], [-22.919, 7.577, 31.64], [-22.919, 7.539, 29.126], [-20.91, 6.364, 27.443], [-22.921, 5.198, 26.124], [-16.876, 1.763, 32.883], [-16.879, 4.091, 31.648], [-16.881, 4.061, 29.133], [-14.857, 2.883, 27.462], [-16.866, 1.719, 26.158], [-18.891, 5.253, 32.885], [-18.889, 7.578, 31.644], [-18.89, 7.542, 29.129], [-16.887, 6.369, 27.46], [-18.901, 5.201, 26.135], [-12.848, 1.765, 32.884], [-12.852, 4.089, 31.644], [-12.851, 4.055, 29.129], [-10.834, 2.877, 27.444], [-12.844, 1.714, 26.136], [-14.862, 5.252, 32.883], [-14.862, 7.579, 31.648], [-14.86, 7.549, 29.133], [-12.858, 6.373, 27.471], [-14.878, 5.207, 26.155], [0.0, 0.0, 22.985], [-3.524, -0.002, 22.988], [-7.049, -0.002, 22.99], [-10.575, -0.002, 22.99], [-0.002, 3.487, 22.987], [-3.526, 3.488, 22.984], [-7.05, 3.49, 22.982], [-10.573, 3.49, 22.983], [-1.765, 1.744, 21.815], [-5.288, 1.742, 21.818], [-8.811, 1.742, 21.82], [-12.333, 1.743, 21.818], [-1.759, 5.232, 21.815], [-5.285, 5.233, 21.811], [-8.811, -1.743, 21.812], [-12.337, -1.743, 21.812], [-1.764, -0.001, 19.642], [-5.288, -0.001, 19.642], [-8.813, -0.0, 19.642], [-12.337, -0.001, 19.642], [-1.764, 3.487, 19.642], [-5.288, 3.486, 19.642], [-8.813, 3.486, 19.643], [-12.337, 3.486, 19.642], [-0.002, 1.743, 19.645], [-3.527, 1.743, 19.646], [-7.051, 1.743, 19.647], [-10.574, 1.743, 19.647], [-0.001, 5.232, 19.646], [-3.525, 5.232, 19.645], [-7.05, -1.745, 19.645], [-10.575, -1.745, 19.645], [0.0, 0.0, 17.473], [-3.524, 0.0, 17.473], [-7.049, 0.0, 17.473], [-10.573, 0.0, 17.473], [0.0, 3.488, 17.473], [-3.524, 3.488, 17.473], [-7.049, 3.488, 17.473], [-10.573, 3.488, 17.473], [-1.762, 1.744, 16.322], [-5.286, 1.744, 16.322], [-8.811, 1.744, 16.322], [-12.335, 1.744, 16.322], [-1.762, 5.232, 16.322], [-5.286, 5.232, 16.322], [-8.811, -1.744, 16.322], [-12.335, -1.744, 16.322], [0.0, 0.0, 13.685], [-3.524, 0.0, 13.685], [-7.049, 0.0, 13.685], [-10.573, 0.0, 13.685], [0.0, 3.488, 13.685], [-3.524, 3.488, 13.685], [-7.049, 3.488, 13.685], [-10.573, 3.488, 13.685], [-1.762, 1.744, 12.536], [-5.286, 1.744, 12.536], [-8.811, 1.744, 12.536], [-12.335, 1.744, 12.536], [-1.762, 5.232, 12.536], [-5.286, 5.232, 12.536], [-8.811, -1.744, 12.536], [-12.335, -1.744, 12.536], [-1.762, 0.0, 10.362], [-5.286, 0.0, 10.362], [-8.811, 0.0, 10.362], [-12.335, 0.0, 10.362], [-1.762, 3.488, 10.362], [-5.286, 3.488, 10.362], [-8.811, 3.488, 10.362], [-12.335, 3.488, 10.362], [0.0, 1.744, 10.362], [-3.524, 1.744, 10.362], [-7.049, 1.744, 10.362], [-10.573, 1.744, 10.362], [0.0, 5.232, 10.362], [-3.524, 5.232, 10.362], [-7.049, -1.744, 10.362], [-10.573, -1.744, 10.362], [0.0, 0.0, 8.197], [-3.524, 0.0, 8.197], [-7.049, 0.0, 8.197], [-10.573, 0.0, 8.197], [0.0, 3.488, 8.197], [-3.524, 3.488, 8.197], [-7.049, 3.488, 8.197], [-10.573, 3.488, 8.197], [-1.762, 1.744, 7.0], [-5.286, 1.744, 7.0], [-8.811, 1.744, 7.0], [-12.335, 1.744, 7.0], [-1.762, 5.232, 7.0], [-5.286, 5.232, 7.0], [-8.811, -1.744, 7.0], [-12.335, -1.744, 7.0]]}, "structure_after_dft": {"cell_A": [[0.0, 6.976, 0.0], [-14.097, -3.488, 0.0], [0.0, 0.0, 39.885]], "symbols": ["Se", "In", "Se", "In", "Se", "Se", "In", "Se", "In", "Se", "Se", "In", "Se", "In", "Se", "Se", "In", "Se", "In", "Se", "Se", "In", "Se", "In", "Se", "Se", "In", "Se", "In", "Se", "Se", "In", "Se", "In", "Se", "Se", "Se", "Se", "Se", "Se", "Se", "Se", "Se", "Zr", "Zr", "Zr", "Zr", "Zr", "Zr", "Zr", "Zr", "Si", "Si", "Si", "Si", "Si", "Si", "Si", "Si", "Si", "Si", "Si", "Si", "Si", "Si", "Si", "Si", "Zr", "Zr", "Zr", "Zr", "Zr", "Zr", "Zr", "Zr", "Se", "Se", "Se", "Se", "Se", "Se", "Se", "Se", "Se", "Se", "Se", "Se", "Se", "Se", "Se", "Se", "Zr", "Zr", "Zr", "Zr", "Zr", "Zr", "Zr", "Zr", "Si", "Si", "Si", "Si", "Si", "Si", "Si", "Si", "Si", "Si", "Si", "Si", "Si", "Si", "Si", "Si", "Zr", "Zr", "Zr", "Zr", "Zr", "Zr", "Zr", "Zr", "Se", "Se", "Se", "Se", "Se", "Se", "Se", "Se"], "positions_A": [[-24.935, 1.749, 32.811], [-24.929, 4.079, 31.586], [-24.933, 4.073, 29.071], [-22.92, 2.913, 27.404], [-24.944, 1.742, 26.099], [-20.903, 1.749, 32.811], [-20.908, 4.079, 31.586], [-20.905, 4.073, 29.071], [-18.879, 2.911, 27.403], [-20.896, 1.742, 26.1], [-22.919, 5.24, 32.824], [-22.919, 7.561, 31.581], [-22.919, 7.556, 29.067], [-20.912, 6.386, 27.394], [-22.919, 5.226, 26.055], [-16.873, 1.749, 32.818], [-16.886, 4.076, 31.587], [-16.877, 4.072, 29.072], [-14.847, 2.905, 27.402], [-16.855, 1.741, 26.088], [-18.896, 5.239, 32.824], [-18.885, 7.562, 31.584], [-18.892, 7.558, 29.069], [-16.894, 6.392, 27.401], [-18.906, 5.227, 26.064], [-12.845, 1.751, 32.823], [-12.856, 4.073, 31.584], [-12.848, 4.07, 29.069], [-10.829, 2.898, 27.394], [-12.834, 1.739, 26.065], [-14.868, 5.237, 32.818], [-14.855, 7.564, 31.587], [-14.864, 7.56, 29.072], [-12.863, 6.399, 27.403], [-14.886, 5.229, 26.086], [0.0, -0.001, 22.894], [-3.525, 0.001, 22.895], [-7.049, 0.002, 22.894], [-10.573, 0.002, 22.894], [0.0, 3.489, 22.895], [-3.525, 3.487, 22.894], [-7.049, 3.486, 22.893], [-10.573, 3.486, 22.893], [-1.765, 1.744, 21.723], [-5.289, 1.744, 21.723], [-8.811, 1.744, 21.722], [-12.333, 1.744, 21.723], [-1.759, 5.232, 21.723], [-5.285, 5.232, 21.722], [-8.811, -1.744, 21.722], [-12.337, -1.744, 21.721], [-1.762, -0.0, 19.548], [-5.287, 0.0, 19.547], [-8.811, 0.0, 19.547], [-12.335, 0.0, 19.547], [-1.762, 3.488, 19.548], [-5.287, 3.488, 19.547], [-8.811, 3.488, 19.547], [-12.335, 3.488, 19.547], [-0.0, 1.744, 19.553], [-3.525, 1.744, 19.553], [-7.049, 1.744, 19.553], [-10.573, 1.744, 19.553], [0.0, 5.232, 19.553], [-3.524, 5.232, 19.553], [-7.049, -1.744, 19.553], [-10.573, -1.744, 19.553], [0.0, 0.0, 17.373], [-3.524, 0.0, 17.373], [-7.049, 0.0, 17.373], [-10.573, 0.0, 17.373], [0.0, 3.488, 17.373], [-3.524, 3.488, 17.373], [-7.049, 3.488, 17.373], [-10.573, 3.488, 17.373], [-1.762, 1.744, 16.25], [-5.286, 1.744, 16.25], [-8.811, 1.744, 16.25], [-12.335, 1.744, 16.25], [-1.762, 5.232, 16.25], [-5.286, 5.232, 16.25], [-8.811, -1.744, 16.25], [-12.335, -1.744, 16.25], [0.0, 0.0, 13.803], [-3.524, 0.0, 13.803], [-7.049, 0.0, 13.803], [-10.573, 0.0, 13.803], [0.0, 3.488, 13.803], [-3.524, 3.488, 13.803], [-7.049, 3.488, 13.803], [-10.573, 3.488, 13.803], [-1.762, 1.744, 12.68], [-5.286, 1.744, 12.68], [-8.811, 1.744, 12.68], [-12.335, 1.744, 12.68], [-1.762, 5.232, 12.68], [-5.286, 5.232, 12.68], [-8.811, -1.744, 12.68], [-12.335, -1.744, 12.68], [-1.762, 0.0, 10.503], [-5.286, 0.0, 10.503], [-8.811, 0.0, 10.503], [-12.335, 0.0, 10.503], [-1.762, 3.488, 10.503], [-5.286, 3.488, 10.503], [-8.811, 3.488, 10.503], [-12.335, 3.488, 10.503], [0.0, 1.744, 10.503], [-3.524, 1.744, 10.503], [-7.049, 1.744, 10.503], [-10.573, 1.744, 10.503], [0.0, 5.232, 10.503], [-3.524, 5.232, 10.503], [-7.049, -1.744, 10.503], [-10.573, -1.744, 10.503], [0.0, 0.0, 8.333], [-3.524, 0.0, 8.333], [-7.049, 0.0, 8.333], [-10.573, 0.0, 8.333], [0.0, 3.488, 8.333], [-3.524, 3.488, 8.333], [-7.049, 3.488, 8.333], [-10.573, 3.488, 8.333], [-1.762, 1.744, 7.15], [-5.286, 1.744, 7.15], [-8.811, 1.744, 7.15], [-12.335, 1.744, 7.15], [-1.762, 5.232, 7.15], [-5.286, 5.232, 7.15], [-8.811, -1.744, 7.15], [-12.335, -1.744, 7.15]]}}], "notes_on_the_results": {"notes": ["the sheet is polar, so its ionisation energy and affinity are those of the side that faces the contact; on the free sheet's far side the vacuum level differs from that side's by −1.36 eV, in r²SCAN", "in the slab's own method the sheet's conduction edge lies at −0.25 eV from the Fermi level, so with 0.1 eV of smearing electrons enter that band and hold the Fermi level there; the electron barrier uses HSE06's edge with its spin–orbit shift, which lies at +0.13 eV from that one"]}, "run_times": ["starting structure from the learned potential PET-MAD (131 atoms): 81 s on 16 vCPUs (AMD EPYC).", "r²SCAN+rVV10 relaxation in our DFT code (131 atoms): 1,239 s on 60 vCPUs (Intel Xeon).", "r²SCAN+rVV10 single point in our DFT code (131 atoms): 362 s on 60 vCPUs (Intel Xeon).", "r²SCAN+rVV10 single points on the whole and its two parts in our DFT code (131 atoms): 401 s on 60 vCPUs (AMD EPYC)."]}